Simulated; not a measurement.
{"formula": "Rh2AuSi", "space_group": "P4/mmm", "property": "orbital make-up of the electronic states", "method": {"name": "r²SCAN, with Löwdin's projections of the states", "program": "our DFT code", "known_error": "In our tests on 61 crystals, our DFT code and VASP agreed within 0.05 eV on a centre and 1 point on a share nine times in ten, but another choice of orbitals often changes a share by 10 to 60% of itself, and typically moves a centre by 0.1 eV, or by 0.3 for an early metal's d and 0.7 for a metal's p."}, "notes": ["Our DFT code projects the states on free atoms' orbitals, made orthogonal by Löwdin's method, and our own script averages over energy, so counts and shares are approximate.", "A shell's centre is the mean energy of the middle 80% of its filled states, over all its element's atoms, and its marks are the means around their 10% and 90% points. Its count includes its share of the bonds, so a formally empty shell has one too.", "Energies are from the Fermi level, and states are counted down to −12 eV, or −17 for Si 3p. A shell may have gaps between its marks, so its centre is a mean and needn't be a level. Weight in a distant band can pull a mark far out, and the centre too.", "Densities of states are of both spins, and are converged to about 5%, except beside narrow peaks and in dips. Those at the Fermi level are averaged over about 0.1 eV, so beside a steep edge they take in its tail.", "The rest of the states lies in shells that aren't named, such as most elements' outer s, or in no orbital, as between the atoms. Most metals' empty p shells aren't projected on, so their neighbours' counts and shares take in part of that weight.", "These states are calculated without spin–orbit coupling, which would split Au 5d."], "values": {"filled_shells": {"Rh 4d": {"electrons_per_atom": 8.4, "centre_eV": -2.85, "lower_mark_eV": -5.9, "upper_mark_eV": -0.8}, "Au 5d": {"electrons_per_atom": 9.7, "centre_eV": -4.13, "lower_mark_eV": -5.8, "upper_mark_eV": -1.8}, "Si 3p": {"electrons_per_atom": 2.6, "centre_eV": -5.2, "lower_mark_eV": -8.5, "upper_mark_eV": -1.8}}, "states_at_the_fermi_level_per_eV_per_atom": 0.5, "mean_states_per_eV_per_atom_in_ranges_from_the_fermi_level": {"−1.5 to 0 eV": 0.95, "−0.3 to 0 eV": 0.55, "0 to 0.3 eV": 0.41, "0 to 1.5 eV": 0.33}, "shares_at_the_fermi_level_percent": {"Rh 4d": 71, "Au 5d": 9, "Si 3p": 7, "the rest": 13}, "states_at_the_fermi_level_per_eV_per_atom_of_its_element": {"Rh 4d": 0.7, "Au 5d": 0.18, "Si 3p": 0.15}}, "structure": {"cell": {"a": 2.858, "c": 6.933}, "sites": [["Rh", "2g", 0, 0, 0.3001], ["Au", "1c", 0.5, 0.5, 0], ["Si", "1d", 0.5, 0.5, 0.5]], "relaxed_in": "r²SCAN", "starting_structure": "a calculated one from the Alexandria database"}, "ground_state": {"method": "r²SCAN", "program": "our DFT code", "energy_above_hull_meV_per_atom": 54, "magnetic_order": "none"}, "notes_on_the_results": {"notes": ["Within 1.5 eV of the Fermi level the density of states, per eV and atom and averaged over about 0.1 eV, is highest (1.30) at −0.75 eV. Within 1.5 eV of the Fermi level it is lowest (0.27) at the upper end of that range."]}, "run_times": {"this_property": ["Our DFT code, r²SCAN single point with density of states (4 atoms, 720 k-points, 5,290-point k-mesh for the density of states): 39 s on 4 vCPUs (Intel Xeon)."]}}